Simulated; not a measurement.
{"formula": "C13H14N2O6S", "space_group": "P-1", "property": "refractive index and optical absorption", "method": {"name": "r²SCAN+rVV10 by independent particles, moved to HSE06's gap, without excitons, local fields, phonons or spin–orbit coupling", "program": "dft", "known_error": "In our tests on three crystals of molecules or rare-gas atoms the refractive index was 6 to 9% too high, partly because their relaxed cells are denser than the measured ones."}, "notes": ["Local fields, which are strong in a molecule or a molecular ion, would lower the index most along its bonds, and can halve the birefringence, though they hardly changed a carbonate's.", "The onsets rest on HSE06's gap, which is too narrow in such crystals, and leave out excitons, which lower a real edge and so take back much of that error, or reverse it. In our two tests, that gap lay 0.3 and 0.4 eV above the measured edge of absorption.", "Coordinates of k are in the reciprocal axes of the conventional cell.", "The remaining notes are on the crystal's structure and ground state.", "In a crystal of molecules, the gap in r²SCAN+rVV10 was typically 35 to 45% narrower than by G₀W₀ in our tests."], "values": {"refractive_index_at_long_wavelengths": 1.78, "electronic_permittivity": 3.16, "refractive_index_at_589_nm": 1.82, "refractive_index_at_589_nm_by_polarisation": {"at 22° from c": 1.56, "at 17° from a": 1.91, "at 15° from b": 1.96}, "birefringence_at_long_wavelengths": 0.356, "birefringence_at_589_nm": 0.4, "abbe_number": 24, "onset_of_direct_absorption_at_1_per_μm_eV": 4.4, "onset_above_band_gap_eV": 0.05, "onset_of_direct_absorption_at_10_per_μm_eV": 4.51, "direct_absorption_at_589_nm_per_μm": 0, "efficiency_of_an_ideal_solar_cell_0.5_μm_thick_by_direct_absorption_percent": 0.0}, "structure": {"cell": {"a": 6.996, "b": 9.077, "c": 10.402, "alpha": 84.12, "beta": 81.83, "gamma": 77.63}, "sites": [["C", "2i", 0.0067, 0.3561, 0.4688], ["C", "2i", 0.057, 0.2006, 0.7739], ["C", "2i", 0.0608, 0.3439, 0.8058], ["C", "2i", 0.1741, 0.5541, 0.4906], ["C", "2i", 0.181, 0.4082, 0.4586], ["C", "2i", 0.2303, 0.1062, 0.7223], ["C", "2i", 0.2381, 0.3949, 0.7866], ["C", "2i", 0.3011, 0.0439, 0.0476], ["C", "2i", 0.3692, 0.9045, 0.9956], ["C", "2i", 0.4033, 0.941, 0.3513], ["C", "2i", 0.4112, 0.3017, 0.7367], ["C", "2i", 0.41, 0.1571, 0.7036], ["C", "2i", 0.4327, 0.1376, 0.0513], ["H", "2i", 0.0408, 0.793, 0.6526], ["H", "2i", 0.0739, 0.5842, 0.1539], ["H", "2i", 0.0801, 0.8389, 0.2166], ["H", "2i", 0.0749, 0.8516, 0.4947], ["H", "2i", 0.1593, 0.143, 0.4222], ["H", "2i", 0.1469, 0.0795, 0.0851], ["H", "2i", 0.2123, 0.2985, 0.1405], ["H", "2i", 0.2698, 0.8288, 0.9918], ["H", "2i", 0.3208, 0.3358, 0.4274], ["H", "2i", 0.3078, 0.5977, 0.485], ["H", "2i", 0.3617, 0.9192, 0.6618], ["H", "2i", 0.3728, 0.3747, 0.0376], ["H", "2i", 0.4409, 0.2972, 0.1796], ["H", "2i", 0.4502, 0.6602, 0.2785], ["O", "2i", 0.0465, 0.6702, 0.8214], ["O", "2i", 0.2213, 0.9686, 0.6914], ["O", "2i", 0.2506, 0.8874, 0.3758], ["O", "2i", 0.2988, 0.5592, 0.9615], ["O", "2i", 0.3937, 0.6338, 0.7345], ["O", "2i", 0.4083, 0.0777, 0.3685], ["N", "2i", 0.0133, 0.2034, 0.435], ["N", "2i", 0.3607, 0.2838, 0.106], ["S", "2i", 0.2446, 0.5768, 0.8285]], "relaxed_in": "r²SCAN+rVV10", "starting_structure": "a measured one from the Crystallography Open Database"}, "ground_state": {"method": "r²SCAN+rVV10", "program": "dft", "energy_above_hull_meV_per_atom": 169, "magnetic_order": "none"}, "notes_on_the_results": {"notes": ["Every transition is moved up by 0.83 eV, which makes the least direct gap 4.40 eV, as in HSE06. The band gap in HSE06 is 4.35 eV, and without phonons nothing is absorbed between the two.", "The transition across r²SCAN+rVV10's least direct gap, at a point near k = (0.37, 0.17, −0.05), is weak: its Kane energy 2|p|²/m is 0.29 eV, as a mean over polarisations. The first transition at that point whose mean Kane energy is 1 eV or more lies 0.99 eV higher.", "Some polarisation reaches 1 per μm at 4.40 eV, and at 4.84 eV all of them do, a spread of 0.44 eV. The first polarisation lies at 14° from a and the last at 5° from c, 89° apart.", "Up to 11 eV, the mean ε₂, smoothed by 0.1 eV, has peaks of 1.3 at 4.7 eV, 4.6 at 5.4 eV, 5.8 at 6.1 eV and 1.2 at 8.4 eV."]}, "run_times": {"this_property": ["HSE06 single point with band energies (72 atoms, 12 k-points, bands at 7 k-points): 33 s on 32 vCPUs (Intel Xeon).", "r²SCAN+rVV10 single point with independent-particle optics (72 atoms, 36 k-points, 280 bands, k·p interpolation between the k-points): 96 s on 16 vCPUs (Intel Xeon).", "r²SCAN+rVV10 single point with independent-particle optics (72 atoms, 36 k-points, 1 k-point for the optics, 105 empty bands): 49 s on 16 vCPUs (Intel Xeon).", "Together these used 56 vCPU-minutes."]}}